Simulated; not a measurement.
{"material": "amorphous La₀.₇Mg₀.₃O₁.₃₅ on 4H-SiC", "family": "amorphous insulators on GaN and silicon carbide", "design": {"channel": "4H-SiC", "host": "La", "guest": "Mg", "share": 0.3, "nitrogen": 0}, "what": "one periodic stack of amorphous La₀.₇Mg₀.₃O₁.₃₅ and 4H-SiC(0001), with two interfaces", "formula": "La28Mg12C120H24O66Si120", "method": "Quenched from the melt with the learned potential PET-MAD, and partly relaxed in r²SCAN with the channel's inner planes held. The barriers use this stack's line-up, HSE06 edges for the channel, and dielectric-dependent PBE0 edges for the vibrating glass. The channel is two mirrored halves, whose backs are capped with hydrogen and face each other across a gap.", "check_against_measurements": {"summary": "Barriers for holes were compared with 18 photoemission values from three groups, mostly of simple oxides on GaN. A change of insulator within one group's values was 0.63 eV off, against 1.03 eV for predicting no change, but among the metal oxides alone it was hardly better than predicting no change. Barriers for electrons failed the same check (1.6 eV off, no better than no change), and oxynitrides, the interface's own dipole and the other properties are unchecked.", "properties": {"barrier for holes": {"bar": "missed, with an error in a change of 0.63 eV, where 0.5 was allowed and predicting no change gives 1.03", "least_change_taken_as_resolved": "0.65 eV"}}, "failed": {"barrier for electrons": "an error in a change of 1.63 eV, against a bar of 0.50 and 1.60 for predicting no change"}}, "known_limit": "Against 12 measured cases on GaN and SiC, ten of this method's conduction edges were within about 0.8 eV, as often high as low. MgO's was about 3 eV too low, and that of an oxide of Al and Ti 1.5 eV too high. So a change in the barrier for electrons between insulators was no better than predicting none.", "caveats": ["By our own rule, a cell is partly crystallised if its cations' strongest Bragg peak is over half a perfect crystal's. Glassy ones have 0.15 to 0.4 of it, and some lie between.", "The hybrid's gaps of these glasses can miss those of real films by about 2 eV either way. Silica's is 9.9 eV against a measured 8.9 (Afanas'ev and Stesmans, 2000), and MgO's barriers on GaN are 2.3 eV for holes and 0.1 for electrons, against a measured 1.2 and 2.8 (Supardan and colleagues, 2019)."], "quench_ps": 13.8, "partly_crystallised": false, "strongest_bragg_peak_of_the_cations": 0.229, "barriers_ev": {"electrons": -0.506, "holes": 2.557}, "r2scan_gap_at_one_k_point_ev": 1.981, "largest_force_left_ev_angstrom": 0.162, "structure_from_learned_potential": {"lattice_angstrom": [[9.228, 5.328, 0.0], [-9.228, 5.328, 0.0], [0.0, 0.0, 46.948]], "sites_fractional": [["Si", 0.0057, 0.5053, 0.5844], ["Si", 0.1717, 0.8383, 0.5836], ["Si", 0.9997, 0.9995, 0.584], ["Si", 0.1691, 0.3374, 0.5843], ["Si", 0.3386, 0.6726, 0.5822], ["Si", 0.3295, 0.1694, 0.5832], ["Si", 0.5069, 0.5007, 0.5838], ["Si", 0.6693, 0.8319, 0.5847], ["Si", 0.5081, 0.0036, 0.5839], ["Si", 0.6696, 0.3344, 0.5837], ["Si", 0.8367, 0.6682, 0.5838], ["Si", 0.8389, 0.1696, 0.5847], ["C", 0.1703, 0.6709, 0.5702], ["C", 0.3384, 0.0043, 0.571], ["C", 0.1638, 0.1685, 0.5703], ["C", 0.338, 0.5022, 0.571], ["C", 0.5056, 0.8367, 0.5702], ["C", 0.5015, 0.3332, 0.5704], ["C", 0.6703, 0.6673, 0.5704], ["C", 0.8342, 0.0003, 0.5711], ["C", 0.6725, 0.1698, 0.5705], ["C", 0.8367, 0.5017, 0.5709], ["C", 0.0032, 0.8352, 0.5705], ["C", 0.0038, 0.3375, 0.5709], ["Si", 0.1668, 0.6673, 0.53], ["Si", 0.3343, 0.0007, 0.5303], ["Si", 0.1656, 0.1669, 0.5301], ["Si", 0.334, 0.5, 0.5303], ["Si", 0.5013, 0.8342, 0.53], ["Si", 0.5003, 0.3333, 0.5301], ["Si", 0.6672, 0.6668, 0.5302], ["Si", 0.8332, 1.0, 0.5305], ["Si", 0.6678, 0.1672, 0.5303], ["Si", 0.8339, 0.5002, 0.5303], ["Si", 0.0004, 0.8336, 0.5301], ["Si", 0.0004, 0.3339, 0.5304], ["C", 0.1667, 0.5, 0.5168], ["C", 0.3333, 0.8333, 0.5168], ["C", 0.1667, 1.0, 0.5168], ["C", 0.3333, 0.3333, 0.5168], ["C", 0.5, 0.6667, 0.5168], ["C", 0.5, 0.1667, 0.5168], ["C", 0.6667, 0.5, 0.5168], ["C", 0.8333, 0.8333, 0.5168], ["C", 0.6667, 1.0, 0.5168], ["C", 0.8333, 0.3333, 0.5168], ["C", 0.0, 0.6667, 0.5168], ["C", 0.0, 0.1667, 0.5168], ["Si", 0.1667, 0.5, 0.4764], ["Si", 0.3333, 0.8333, 0.4764], ["Si", 0.1667, 1.0, 0.4764], ["Si", 0.3333, 0.3333, 0.4764], ["Si", 0.5, 0.6667, 0.4764], ["Si", 0.5, 0.1667, 0.4764], ["Si", 0.6667, 0.5, 0.4764], ["Si", 0.8333, 0.8333, 0.4764], ["Si", 0.6667, 1.0, 0.4764], ["Si", 0.8333, 0.3333, 0.4764], ["Si", 0.0, 0.6667, 0.4764], ["Si", 0.0, 0.1667, 0.4764], ["C", 0.1667, 0.6667, 0.463], ["C", 0.3333, 0.0, 0.463], ["C", 0.1667, 0.1667, 0.463], ["C", 0.3333, 0.5, 0.463], ["C", 0.5, 0.8333, 0.463], ["C", 0.5, 0.3333, 0.463], ["C", 0.6667, 0.6667, 0.463], ["C", 0.8333, 0.0, 0.463], ["C", 0.6667, 0.1667, 0.463], ["C", 0.8333, 0.5, 0.463], ["C", 0.0, 0.8333, 0.463], ["C", 0.0, 0.3333, 0.463], ["Si", 0.1667, 0.6667, 0.4228], ["Si", 0.3333, 0.0, 0.4228], ["Si", 0.1667, 0.1667, 0.4228], ["Si", 0.3333, 0.5, 0.4228], ["Si", 0.5, 0.8333, 0.4228], ["Si", 0.5, 0.3333, 0.4228], ["Si", 0.6667, 0.6667, 0.4228], ["Si", 0.8333, 0.0, 0.4228], ["Si", 0.6667, 0.1667, 0.4228], ["Si", 0.8333, 0.5, 0.4228], ["Si", 0.0, 0.8333, 0.4228], ["Si", 0.0, 0.3333, 0.4228], ["C", 1.0, 0.5, 0.4095], ["C", 0.1667, 0.8333, 0.4095], ["C", 0.0, 0.0, 0.4095], ["C", 0.1667, 0.3333, 0.4095], ["C", 0.3333, 0.6667, 0.4095], ["C", 0.3333, 0.1667, 0.4095], ["C", 0.5, 0.5, 0.4095], ["C", 0.6667, 0.8333, 0.4095], ["C", 0.5, 1.0, 0.4095], ["C", 0.6667, 0.3333, 0.4095], ["C", 0.8333, 0.6667, 0.4095], ["C", 0.8333, 0.1667, 0.4095], ["Si", 1.0, 0.5, 0.3692], ["Si", 0.1667, 0.8333, 0.3692], ["Si", 0.0, 0.0, 0.3692], ["Si", 0.1667, 0.3333, 0.3692], ["Si", 0.3333, 0.6667, 0.3692], ["Si", 0.3333, 0.1667, 0.3692], ["Si", 0.5, 0.5, 0.3692], ["Si", 0.6667, 0.8333, 0.3692], ["Si", 0.5, 1.0, 0.3692], ["Si", 0.6667, 0.3333, 0.3692], ["Si", 0.8333, 0.6667, 0.3692], ["Si", 0.8333, 0.1667, 0.3692], ["C", 0.1667, 0.6667, 0.3558], ["C", 0.3333, 0.0, 0.3558], ["C", 0.1667, 0.1667, 0.3558], ["C", 0.3333, 0.5, 0.3558], ["C", 0.5, 0.8333, 0.3558], ["C", 0.5, 0.3333, 0.3558], ["C", 0.6667, 0.6667, 0.3558], ["C", 0.8333, 0.0, 0.3558], ["C", 0.6667, 0.1667, 0.3558], ["C", 0.8333, 0.5, 0.3558], ["C", 0.0, 0.8333, 0.3558], ["C", 0.0, 0.3333, 0.3558], ["H", 0.1667, 0.6667, 0.333], ["H", 0.3333, 0.0, 0.333], ["H", 0.1667, 0.1667, 0.333], ["H", 0.3333, 0.5, 0.333], ["H", 0.5, 0.8333, 0.333], ["H", 0.5, 0.3333, 0.333], ["H", 0.6667, 0.6667, 0.333], ["H", 0.8333, 0.0, 0.333], ["H", 0.6667, 0.1667, 0.333], ["H", 0.8333, 0.5, 0.333], ["H", 0.0, 0.8333, 0.333], ["H", 0.0, 0.3333, 0.333], ["Si", 0.0004, 0.4992, 0.9999], ["Si", 0.1594, 0.8339, 0.9999], ["Si", 0.993, 0.0007, 0.0008], ["Si", 0.1628, 0.3322, 0.001], ["Si", 0.3304, 0.6662, 0.9978], ["Si", 0.3287, 0.1666, 0.9993], ["Si", 0.4972, 0.5011, 0.9978], ["Si", 0.663, 0.8337, 0.0029], ["Si", 0.4925, 0.9992, 0.0004], ["Si", 0.6634, 0.3343, 0.9988], ["Si", 0.8317, 0.6648, 1.0], ["Si", 0.8251, 0.166, 0.0012], ["C", 0.1654, 0.6683, 0.0127], ["C", 0.3281, 0.0002, 0.0133], ["C", 0.1631, 0.1655, 0.0137], ["C", 0.3313, 0.5008, 0.0124], ["C", 0.4942, 0.8329, 0.0136], ["C", 0.4968, 0.3345, 0.0121], ["C", 0.664, 0.6647, 0.0132], ["C", 0.8294, 0.0017, 0.0148], ["C", 0.6595, 0.1664, 0.0133], ["C", 0.8316, 0.4984, 0.013], ["C", 0.9947, 0.8339, 0.0134], ["C", 0.9956, 0.3312, 0.0138], ["Si", 0.1669, 0.6671, 0.0532], ["Si", 0.3326, 0.0001, 0.0536], ["Si", 0.1664, 0.1664, 0.0538], ["Si", 0.3335, 0.5006, 0.0531], ["Si", 0.4982, 0.833, 0.0537], ["Si", 0.4995, 0.3338, 0.0529], ["Si", 0.666, 0.6654, 0.0536], ["Si", 0.8332, 0.0006, 0.0544], ["Si", 0.6652, 0.1668, 0.0537], ["Si", 0.8329, 0.4996, 0.0533], ["Si", 0.9991, 0.8333, 0.0537], ["Si", 0.9993, 0.3331, 0.0538], ["C", 0.1667, 0.5, 0.0669], ["C", 0.3333, 0.8333, 0.0669], ["C", 0.1667, 1.0, 0.0669], ["C", 0.3333, 0.3333, 0.0669], ["C", 0.5, 0.6667, 0.0669], ["C", 0.5, 0.1667, 0.0669], ["C", 0.6667, 0.5, 0.0669], ["C", 0.8333, 0.8333, 0.0669], ["C", 0.6667, 1.0, 0.0669], ["C", 0.8333, 0.3333, 0.0669], ["C", 0.0, 0.6667, 0.0669], ["C", 0.0, 0.1667, 0.0669], ["Si", 0.1667, 0.5, 0.1073], ["Si", 0.3333, 0.8333, 0.1073], ["Si", 0.1667, 1.0, 0.1073], ["Si", 0.3333, 0.3333, 0.1073], ["Si", 0.5, 0.6667, 0.1073], ["Si", 0.5, 0.1667, 0.1073], ["Si", 0.6667, 0.5, 0.1073], ["Si", 0.8333, 0.8333, 0.1073], ["Si", 0.6667, 1.0, 0.1073], ["Si", 0.8333, 0.3333, 0.1073], ["Si", 0.0, 0.6667, 0.1073], ["Si", 0.0, 0.1667, 0.1073], ["C", 0.1667, 0.6667, 0.1207], ["C", 0.3333, 0.0, 0.1207], ["C", 0.1667, 0.1667, 0.1207], ["C", 0.3333, 0.5, 0.1207], ["C", 0.5, 0.8333, 0.1207], ["C", 0.5, 0.3333, 0.1207], ["C", 0.6667, 0.6667, 0.1207], ["C", 0.8333, 0.0, 0.1207], ["C", 0.6667, 0.1667, 0.1207], ["C", 0.8333, 0.5, 0.1207], ["C", 0.0, 0.8333, 0.1207], ["C", 0.0, 0.3333, 0.1207], ["Si", 0.1667, 0.6667, 0.1609], ["Si", 0.3333, 0.0, 0.1609], ["Si", 0.1667, 0.1667, 0.1609], ["Si", 0.3333, 0.5, 0.1609], ["Si", 0.5, 0.8333, 0.1609], ["Si", 0.5, 0.3333, 0.1609], ["Si", 0.6667, 0.6667, 0.1609], ["Si", 0.8333, 0.0, 0.1609], ["Si", 0.6667, 0.1667, 0.1609], ["Si", 0.8333, 0.5, 0.1609], ["Si", 0.0, 0.8333, 0.1609], ["Si", 0.0, 0.3333, 0.1609], ["C", 1.0, 0.5, 0.1742], ["C", 0.1667, 0.8333, 0.1742], ["C", 0.0, 0.0, 0.1742], ["C", 0.1667, 0.3333, 0.1742], ["C", 0.3333, 0.6667, 0.1742], ["C", 0.3333, 0.1667, 0.1742], ["C", 0.5, 0.5, 0.1742], ["C", 0.6667, 0.8333, 0.1742], ["C", 0.5, 1.0, 0.1742], ["C", 0.6667, 0.3333, 0.1742], ["C", 0.8333, 0.6667, 0.1742], ["C", 0.8333, 0.1667, 0.1742], ["Si", 1.0, 0.5, 0.2145], ["Si", 0.1667, 0.8333, 0.2145], ["Si", 0.0, 0.0, 0.2145], ["Si", 0.1667, 0.3333, 0.2145], ["Si", 0.3333, 0.6667, 0.2145], ["Si", 0.3333, 0.1667, 0.2145], ["Si", 0.5, 0.5, 0.2145], ["Si", 0.6667, 0.8333, 0.2145], ["Si", 0.5, 1.0, 0.2145], ["Si", 0.6667, 0.3333, 0.2145], ["Si", 0.8333, 0.6667, 0.2145], ["Si", 0.8333, 0.1667, 0.2145], ["C", 0.1667, 0.6667, 0.228], ["C", 0.3333, 0.0, 0.228], ["C", 0.1667, 0.1667, 0.228], ["C", 0.3333, 0.5, 0.228], ["C", 0.5, 0.8333, 0.228], ["C", 0.5, 0.3333, 0.228], ["C", 0.6667, 0.6667, 0.228], ["C", 0.8333, 0.0, 0.228], ["C", 0.6667, 0.1667, 0.228], ["C", 0.8333, 0.5, 0.228], ["C", 0.0, 0.8333, 0.228], ["C", 0.0, 0.3333, 0.228], ["H", 0.1667, 0.6667, 0.2507], ["H", 0.3333, 0.0, 0.2507], ["H", 0.1667, 0.1667, 0.2507], ["H", 0.3333, 0.5, 0.2507], ["H", 0.5, 0.8333, 0.2507], ["H", 0.5, 0.3333, 0.2507], ["H", 0.6667, 0.6667, 0.2507], ["H", 0.8333, 0.0, 0.2507], ["H", 0.6667, 0.1667, 0.2507], ["H", 0.8333, 0.5, 0.2507], ["H", 0.0, 0.8333, 0.2507], ["H", 0.0, 0.3333, 0.2507], ["Mg", 0.3053, 0.823, 0.9466], ["La", 0.4959, 0.1849, 0.9286], ["O", 0.048, 0.5082, 0.7992], ["La", 0.6583, 0.6401, 0.8138], ["O", 0.9225, 0.6763, 0.7376], ["O", 0.4991, 0.5096, 0.9625], ["O", 0.154, 0.3233, 0.9663], ["La", 0.0512, 0.1646, 0.6536], ["O", 0.2295, 0.2279, 0.7622], ["O", 0.9541, 0.2167, 0.7711], ["La", 0.6866, 0.5863, 0.6572], ["O", 0.3962, 0.617, 0.6701], ["O", 0.541, 0.1087, 0.7857], ["O", 0.6639, 0.841, 0.9686], ["O", 0.1556, 0.8423, 0.9652], ["O", 0.6682, 0.3336, 0.6187], ["O", 0.7433, 0.4742, 0.7891], ["La", 0.8581, 0.1631, 0.7228], ["O", 0.7168, 0.2603, 0.903], ["La", 0.2047, 0.7, 0.6515], ["La", 0.8479, 0.3475, 0.6514], ["La", 0.4027, 0.0069, 0.8268], ["O", 0.841, 0.6728, 0.6189], ["O", 0.6838, 0.5343, 0.8998], ["O", 0.7417, 0.304, 0.7373], ["Mg", 0.2696, 0.9488, 0.6971], ["O", 0.0251, 0.1954, 0.9093], ["Mg", 0.7803, 0.7124, 0.8748], ["La", 0.6556, 0.7426, 0.7382], ["O", 0.328, 0.2332, 0.9061], ["La", 0.2596, 0.5272, 0.7086], ["La", 0.2977, 0.4158, 0.9273], ["O", 0.1773, 0.3491, 0.62], ["O", 0.8195, 0.1251, 0.6748], ["O", 0.8108, 0.1575, 0.9661], ["La", 0.8682, 0.4922, 0.9312], ["La", 0.6084, 0.9059, 0.6572], ["O", 0.143, 0.2813, 0.7005], ["O", 0.807, 0.8084, 0.7822], ["O", 0.2, 0.0213, 0.8463], ["O", 0.6442, 0.9512, 0.7355], ["O", 0.3332, 0.6715, 0.9628], ["Mg", 0.1874, 0.1444, 0.7202], ["Mg", 0.3548, 0.5174, 0.6331], ["O", 0.9271, 0.8255, 0.9033], ["O", 0.6516, 0.9128, 0.9117], ["La", 0.2167, 0.4317, 0.7829], ["O", 0.0152, 0.5149, 0.6195], ["O", 0.5724, 0.9973, 0.8567], ["Mg", 0.9791, 0.1803, 0.9486], ["Mg", 0.651, 0.988, 0.9488], ["O", 0.224, 0.7589, 0.7143], ["La", 0.0116, 0.0447, 0.7812], ["O", 0.4858, 0.995, 0.9643], ["O", 0.2329, 0.8771, 0.7852], ["O", 0.0435, 0.4896, 0.6853], ["Mg", 0.7622, 0.492, 0.7469], ["Mg", 0.5703, 0.2859, 0.714], ["Mg", 0.0073, 0.8348, 0.6384], ["O", 0.324, 0.1635, 0.9644], ["La", 0.1019, 0.4759, 0.8512], ["O", 0.512, 0.4998, 0.6192], ["La", 0.4643, 0.2892, 0.7759], ["O", 0.3994, 0.6551, 0.7506], ["O", 0.7352, 0.7786, 0.6907], ["O", 0.6633, 0.3332, 0.9637], ["O", 0.667, 0.8215, 0.6196], ["La", 0.0051, 0.6919, 0.7891], ["Mg", 0.0152, 0.6334, 0.7064], ["O", 0.8471, 0.292, 0.8438], ["O", 0.971, 1.0, 0.7333], ["O", 0.6383, 0.3532, 0.676], ["O", 0.1301, 0.0078, 0.6829], ["La", 0.4612, 0.774, 0.8769], ["O", 0.8346, 0.6609, 0.9649], ["O", 0.1359, 0.2967, 0.8254], ["O", 0.8649, 0.665, 0.8419], ["O", 0.6377, 0.7411, 0.8561], ["O", 0.1715, 0.8426, 0.6189], ["O", 0.9587, 0.7119, 0.6736], ["O", 0.2902, 0.9092, 0.9107], ["La", 0.7998, 0.1145, 0.881], ["O", 0.4024, 0.9365, 0.6706], ["O", 0.3004, 0.498, 0.8805], ["O", 0.9967, 0.9907, 0.6193], ["La", 0.7244, 0.4028, 0.8617], ["O", 0.3428, 0.6767, 0.6171], ["Mg", 0.9439, 0.8522, 0.7024], ["La", 0.1271, 0.003, 0.9299], ["La", 0.2977, 0.2711, 0.8549], ["O", 0.9837, 0.0094, 0.9658], ["O", 0.0074, 0.4936, 0.9655], ["La", 0.7964, 0.2777, 0.793], ["O", 0.5699, 0.4503, 0.7364], ["O", 0.5224, 0.0089, 0.6187], ["O", 0.4289, 0.4603, 0.802], ["O", 0.3112, 0.1728, 0.6177], ["O", 0.9829, 0.5454, 0.885], ["O", 0.8522, 0.1761, 0.6196], ["O", 0.3774, 0.1145, 0.7232], ["La", 0.1033, 0.8001, 0.8722], ["La", 0.4604, 0.1537, 0.6461], ["O", 0.2584, 0.7411, 0.8483], ["La", 0.4098, 0.9015, 0.7504], ["La", 0.7011, 0.714, 0.935], ["O", 0.5025, 0.271, 0.8364]]}, "structure_after_r2scan": {"lattice_angstrom": [[9.228, 5.328, 0.0], [-9.228, 5.328, 0.0], [0.0, 0.0, 46.948]], "sites_fractional": [["Si", 0.0015, 0.5017, 0.5839], ["Si", 0.1712, 0.8371, 0.5832], ["Si", 0.999, 0.9986, 0.5833], ["Si", 0.1664, 0.3346, 0.584], ["Si", 0.3371, 0.6709, 0.5826], ["Si", 0.3295, 0.1692, 0.5833], ["Si", 0.5046, 0.5, 0.5832], ["Si", 0.668, 0.8313, 0.5847], ["Si", 0.5076, 0.0019, 0.5841], ["Si", 0.6667, 0.3331, 0.5837], ["Si", 0.8338, 0.6657, 0.5824], ["Si", 0.8389, 0.1681, 0.584], ["C", 0.1685, 0.6687, 0.5704], ["C", 0.3382, 0.0038, 0.5711], ["C", 0.1635, 0.1672, 0.5702], ["C", 0.3356, 0.5008, 0.5709], ["C", 0.5037, 0.835, 0.5702], ["C", 0.5, 0.3326, 0.5702], ["C", 0.6681, 0.6667, 0.5699], ["C", 0.8334, 0.999, 0.5707], ["C", 0.6715, 0.1687, 0.5707], ["C", 0.834, 0.4993, 0.5703], ["C", 0.0023, 0.834, 0.5701], ["C", 0.0026, 0.336, 0.5703], ["Si", 0.1667, 0.6669, 0.5301], ["Si", 0.3345, 0.0008, 0.5304], ["Si", 0.1656, 0.1668, 0.53], ["Si", 0.3335, 0.4998, 0.5303], ["Si", 0.501, 0.8339, 0.5301], ["Si", 0.5001, 0.3331, 0.5301], ["Si", 0.6666, 0.6667, 0.53], ["Si", 0.833, 0.9996, 0.5304], ["Si", 0.6676, 0.167, 0.5304], ["Si", 0.8333, 0.4994, 0.5301], ["Si", 0.0004, 0.8335, 0.53], ["Si", 0.0004, 0.3337, 0.5302], ["C", 0.1667, 0.5, 0.5168], ["C", 0.3333, 0.8333, 0.5168], ["C", 0.1667, 1.0, 0.5168], ["C", 0.3333, 0.3333, 0.5168], ["C", 0.5, 0.6667, 0.5168], ["C", 0.5, 0.1667, 0.5168], ["C", 0.6667, 0.5, 0.5168], ["C", 0.8333, 0.8333, 0.5168], ["C", 0.6667, 1.0, 0.5168], ["C", 0.8333, 0.3333, 0.5168], ["C", 0.0, 0.6667, 0.5168], ["C", 0.0, 0.1667, 0.5168], ["Si", 0.1667, 0.5, 0.4764], ["Si", 0.3333, 0.8333, 0.4764], ["Si", 0.1667, 1.0, 0.4764], ["Si", 0.3333, 0.3333, 0.4764], ["Si", 0.5, 0.6667, 0.4764], ["Si", 0.5, 0.1667, 0.4764], ["Si", 0.6667, 0.5, 0.4764], ["Si", 0.8333, 0.8333, 0.4764], ["Si", 0.6667, 1.0, 0.4764], ["Si", 0.8333, 0.3333, 0.4764], ["Si", 0.0, 0.6667, 0.4764], ["Si", 0.0, 0.1667, 0.4764], ["C", 0.1667, 0.6667, 0.463], ["C", 0.3333, 0.0, 0.463], ["C", 0.1667, 0.1667, 0.463], ["C", 0.3333, 0.5, 0.463], ["C", 0.5, 0.8333, 0.463], ["C", 0.5, 0.3333, 0.463], ["C", 0.6667, 0.6667, 0.463], ["C", 0.8333, 0.0, 0.463], ["C", 0.6667, 0.1667, 0.463], ["C", 0.8333, 0.5, 0.463], ["C", 0.0, 0.8333, 0.463], ["C", 0.0, 0.3333, 0.463], ["Si", 0.1667, 0.6667, 0.4228], ["Si", 0.3333, 0.0, 0.4228], ["Si", 0.1667, 0.1667, 0.4228], ["Si", 0.3333, 0.5, 0.4228], ["Si", 0.5, 0.8333, 0.4228], ["Si", 0.5, 0.3333, 0.4228], ["Si", 0.6667, 0.6667, 0.4228], ["Si", 0.8333, 0.0, 0.4228], ["Si", 0.6667, 0.1667, 0.4228], ["Si", 0.8333, 0.5, 0.4228], ["Si", 0.0, 0.8333, 0.4228], ["Si", 0.0, 0.3333, 0.4228], ["C", 1.0, 0.5, 0.4095], ["C", 0.1667, 0.8333, 0.4095], ["C", 0.0, 0.0, 0.4095], ["C", 0.1667, 0.3333, 0.4095], ["C", 0.3333, 0.6667, 0.4095], ["C", 0.3333, 0.1667, 0.4095], ["C", 0.5, 0.5, 0.4095], ["C", 0.6667, 0.8333, 0.4095], ["C", 0.5, 1.0, 0.4095], ["C", 0.6667, 0.3333, 0.4095], ["C", 0.8333, 0.6667, 0.4095], ["C", 0.8333, 0.1667, 0.4095], ["Si", 1.0, 0.5, 0.3692], ["Si", 0.1667, 0.8333, 0.3692], ["Si", 0.0, 0.0, 0.3692], ["Si", 0.1667, 0.3333, 0.3692], ["Si", 0.3333, 0.6667, 0.3692], ["Si", 0.3333, 0.1667, 0.3692], ["Si", 0.5, 0.5, 0.3692], ["Si", 0.6667, 0.8333, 0.3692], ["Si", 0.5, 1.0, 0.3692], ["Si", 0.6667, 0.3333, 0.3692], ["Si", 0.8333, 0.6667, 0.3692], ["Si", 0.8333, 0.1667, 0.3692], ["C", 0.1667, 0.6667, 0.3558], ["C", 0.3333, 0.0, 0.3558], ["C", 0.1667, 0.1667, 0.3558], ["C", 0.3333, 0.5, 0.3558], ["C", 0.5, 0.8333, 0.3558], ["C", 0.5, 0.3333, 0.3558], ["C", 0.6667, 0.6667, 0.3558], ["C", 0.8333, 0.0, 0.3558], ["C", 0.6667, 0.1667, 0.3558], ["C", 0.8333, 0.5, 0.3558], ["C", 0.0, 0.8333, 0.3558], ["C", 0.0, 0.3333, 0.3558], ["H", 0.1667, 0.6667, 0.333], ["H", 0.3333, 0.0, 0.333], ["H", 0.1667, 0.1667, 0.333], ["H", 0.3333, 0.5, 0.333], ["H", 0.5, 0.8333, 0.333], ["H", 0.5, 0.3333, 0.333], ["H", 0.6667, 0.6667, 0.333], ["H", 0.8333, 0.0, 0.333], ["H", 0.6667, 0.1667, 0.333], ["H", 0.8333, 0.5, 0.333], ["H", 0.0, 0.8333, 0.333], ["H", 0.0, 0.3333, 0.333], ["Si", 0.0028, 0.4985, 0.0005], ["Si", 0.1612, 0.8325, 0.0], ["Si", 0.9943, 0.9987, 0.001], ["Si", 0.1638, 0.3308, 0.0011], ["Si", 0.3321, 0.6632, 0.9982], ["Si", 0.3296, 0.1656, 0.9991], ["Si", 0.4992, 0.4992, 0.9984], ["Si", 0.6651, 0.831, 0.0026], ["Si", 0.4946, 0.9962, 0.0006], ["Si", 0.6634, 0.3309, 0.9993], ["Si", 0.834, 0.6628, 0.0001], ["Si", 0.8257, 0.1636, 0.001], ["C", 0.1673, 0.6676, 0.013], ["C", 0.3301, 0.9992, 0.013], ["C", 0.1642, 0.1642, 0.0136], ["C", 0.3324, 0.4983, 0.0126], ["C", 0.4966, 0.8307, 0.0136], ["C", 0.4976, 0.3324, 0.0123], ["C", 0.666, 0.663, 0.0132], ["C", 0.8304, 0.9998, 0.0146], ["C", 0.6607, 0.1641, 0.0134], ["C", 0.8325, 0.4962, 0.013], ["C", 0.9962, 0.8323, 0.0134], ["C", 0.9963, 0.3293, 0.0138], ["Si", 0.1673, 0.6671, 0.0533], ["Si", 0.3329, 1.0, 0.0534], ["Si", 0.1665, 0.1661, 0.0537], ["Si", 0.3335, 0.5, 0.0532], ["Si", 0.4986, 0.8326, 0.0537], ["Si", 0.4995, 0.3333, 0.053], ["Si", 0.6664, 0.6653, 0.0536], ["Si", 0.8332, 0.0004, 0.0542], ["Si", 0.6654, 0.1662, 0.0537], ["Si", 0.833, 0.4991, 0.0534], ["Si", 0.9993, 0.833, 0.0537], ["Si", 0.9991, 0.3324, 0.0538], ["C", 0.1667, 0.5, 0.0669], ["C", 0.3333, 0.8333, 0.0669], ["C", 0.1667, 1.0, 0.0669], ["C", 0.3333, 0.3333, 0.0669], ["C", 0.5, 0.6667, 0.0669], ["C", 0.5, 0.1667, 0.0669], ["C", 0.6667, 0.5, 0.0669], ["C", 0.8333, 0.8333, 0.0669], ["C", 0.6667, 1.0, 0.0669], ["C", 0.8333, 0.3333, 0.0669], ["C", 0.0, 0.6667, 0.0669], ["C", 0.0, 0.1667, 0.0669], ["Si", 0.1667, 0.5, 0.1073], ["Si", 0.3333, 0.8333, 0.1073], ["Si", 0.1667, 1.0, 0.1073], ["Si", 0.3333, 0.3333, 0.1073], ["Si", 0.5, 0.6667, 0.1073], ["Si", 0.5, 0.1667, 0.1073], ["Si", 0.6667, 0.5, 0.1073], ["Si", 0.8333, 0.8333, 0.1073], ["Si", 0.6667, 1.0, 0.1073], ["Si", 0.8333, 0.3333, 0.1073], ["Si", 0.0, 0.6667, 0.1073], ["Si", 0.0, 0.1667, 0.1073], ["C", 0.1667, 0.6667, 0.1207], ["C", 0.3333, 0.0, 0.1207], ["C", 0.1667, 0.1667, 0.1207], ["C", 0.3333, 0.5, 0.1207], ["C", 0.5, 0.8333, 0.1207], ["C", 0.5, 0.3333, 0.1207], ["C", 0.6667, 0.6667, 0.1207], ["C", 0.8333, 0.0, 0.1207], ["C", 0.6667, 0.1667, 0.1207], ["C", 0.8333, 0.5, 0.1207], ["C", 0.0, 0.8333, 0.1207], ["C", 0.0, 0.3333, 0.1207], ["Si", 0.1667, 0.6667, 0.1609], ["Si", 0.3333, 0.0, 0.1609], ["Si", 0.1667, 0.1667, 0.1609], ["Si", 0.3333, 0.5, 0.1609], ["Si", 0.5, 0.8333, 0.1609], ["Si", 0.5, 0.3333, 0.1609], ["Si", 0.6667, 0.6667, 0.1609], ["Si", 0.8333, 0.0, 0.1609], ["Si", 0.6667, 0.1667, 0.1609], ["Si", 0.8333, 0.5, 0.1609], ["Si", 0.0, 0.8333, 0.1609], ["Si", 0.0, 0.3333, 0.1609], ["C", 1.0, 0.5, 0.1742], ["C", 0.1667, 0.8333, 0.1742], ["C", 0.0, 0.0, 0.1742], ["C", 0.1667, 0.3333, 0.1742], ["C", 0.3333, 0.6667, 0.1742], ["C", 0.3333, 0.1667, 0.1742], ["C", 0.5, 0.5, 0.1742], ["C", 0.6667, 0.8333, 0.1742], ["C", 0.5, 1.0, 0.1742], ["C", 0.6667, 0.3333, 0.1742], ["C", 0.8333, 0.6667, 0.1742], ["C", 0.8333, 0.1667, 0.1742], ["Si", 1.0, 0.5, 0.2145], ["Si", 0.1667, 0.8333, 0.2145], ["Si", 0.0, 0.0, 0.2145], ["Si", 0.1667, 0.3333, 0.2145], ["Si", 0.3333, 0.6667, 0.2145], ["Si", 0.3333, 0.1667, 0.2145], ["Si", 0.5, 0.5, 0.2145], ["Si", 0.6667, 0.8333, 0.2145], ["Si", 0.5, 1.0, 0.2145], ["Si", 0.6667, 0.3333, 0.2145], ["Si", 0.8333, 0.6667, 0.2145], ["Si", 0.8333, 0.1667, 0.2145], ["C", 0.1667, 0.6667, 0.228], ["C", 0.3333, 0.0, 0.228], ["C", 0.1667, 0.1667, 0.228], ["C", 0.3333, 0.5, 0.228], ["C", 0.5, 0.8333, 0.228], ["C", 0.5, 0.3333, 0.228], ["C", 0.6667, 0.6667, 0.228], ["C", 0.8333, 0.0, 0.228], ["C", 0.6667, 0.1667, 0.228], ["C", 0.8333, 0.5, 0.228], ["C", 0.0, 0.8333, 0.228], ["C", 0.0, 0.3333, 0.228], ["H", 0.1667, 0.6667, 0.2507], ["H", 0.3333, 0.0, 0.2507], ["H", 0.1667, 0.1667, 0.2507], ["H", 0.3333, 0.5, 0.2507], ["H", 0.5, 0.8333, 0.2507], ["H", 0.5, 0.3333, 0.2507], ["H", 0.6667, 0.6667, 0.2507], ["H", 0.8333, 0.0, 0.2507], ["H", 0.6667, 0.1667, 0.2507], ["H", 0.8333, 0.5, 0.2507], ["H", 0.0, 0.8333, 0.2507], ["H", 0.0, 0.3333, 0.2507], ["Mg", 0.3056, 0.8122, 0.9477], ["La", 0.4959, 0.1665, 0.9295], ["O", 0.0654, 0.4691, 0.8034], ["La", 0.6499, 0.5766, 0.8114], ["O", 0.8623, 0.653, 0.7269], ["O", 0.5044, 0.506, 0.963], ["O", 0.1551, 0.3221, 0.9662], ["La", 0.0343, 0.1554, 0.6525], ["O", 0.1996, 0.1622, 0.7613], ["O", 0.9331, 0.1689, 0.7734], ["La", 0.6818, 0.5621, 0.654], ["O", 0.3754, 0.5891, 0.6716], ["O", 0.5538, 0.0754, 0.7847], ["O", 0.6691, 0.8347, 0.9681], ["O", 0.1587, 0.8402, 0.9652], ["O", 0.6611, 0.3322, 0.6188], ["O", 0.7936, 0.4772, 0.7905], ["La", 0.8315, 0.1261, 0.7229], ["O", 0.7148, 0.2275, 0.9043], ["La", 0.1856, 0.6833, 0.6508], ["La", 0.8318, 0.3269, 0.6507], ["La", 0.4201, 0.9818, 0.8273], ["O", 0.8361, 0.6681, 0.6172], ["O", 0.6956, 0.5191, 0.9013], ["O", 0.7612, 0.2976, 0.7377], ["Mg", 0.2612, 0.9293, 0.7003], ["O", 0.0246, 0.1786, 0.9095], ["Mg", 0.7903, 0.6909, 0.874], ["La", 0.6384, 0.696, 0.7337], ["O", 0.3323, 0.2131, 0.905], ["La", 0.2286, 0.5053, 0.7093], ["La", 0.3114, 0.397, 0.9293], ["O", 0.1705, 0.341, 0.6197], ["O", 0.8012, 0.1039, 0.6739], ["O", 0.8103, 0.1529, 0.9656], ["La", 0.8651, 0.4703, 0.9335], ["La", 0.5881, 0.8725, 0.659], ["O", 0.0974, 0.2543, 0.7041], ["O", 0.7483, 0.7608, 0.7799], ["O", 0.2191, 0.9921, 0.8468], ["O", 0.6144, 0.9006, 0.7274], ["O", 0.3367, 0.6652, 0.9634], ["Mg", 0.138, 0.1127, 0.7206], ["Mg", 0.3468, 0.5081, 0.6333], ["O", 0.9327, 0.8195, 0.9017], ["O", 0.6464, 0.8864, 0.9111], ["La", 0.207, 0.3743, 0.7844], ["O", 0.0031, 0.5048, 0.619], ["O", 0.5918, 0.9574, 0.8526], ["Mg", 0.9812, 0.1772, 0.949], ["Mg", 0.6521, 0.9775, 0.948], ["O", 0.1969, 0.732, 0.7169], ["La", 0.968, 0.9786, 0.7792], ["O", 0.4883, 0.9875, 0.9644], ["O", 0.2469, 0.8606, 0.7872], ["O", 0.0241, 0.4752, 0.6828], ["Mg", 0.7681, 0.4792, 0.7494], ["Mg", 0.583, 0.2638, 0.7152], ["Mg", 0.0009, 0.8271, 0.6357], ["O", 0.3244, 0.1651, 0.9639], ["La", 0.1076, 0.4387, 0.856], ["O", 0.5076, 0.4997, 0.6185], ["La", 0.4331, 0.2144, 0.772], ["O", 0.3726, 0.6046, 0.7508], ["O", 0.7193, 0.7546, 0.6846], ["O", 0.6606, 0.3248, 0.9642], ["O", 0.6661, 0.8214, 0.6193], ["La", 0.0462, 0.6653, 0.804], ["Mg", 0.9915, 0.615, 0.7043], ["O", 0.8537, 0.2683, 0.8463], ["O", 0.9315, 0.9586, 0.7318], ["O", 0.6241, 0.3266, 0.6762], ["O", 0.1295, 0.0002, 0.6864], ["La", 0.4737, 0.7398, 0.8743], ["O", 0.8399, 0.656, 0.965], ["O", 0.1387, 0.264, 0.8296], ["O", 0.8859, 0.6443, 0.8434], ["O", 0.633, 0.6848, 0.8532], ["O", 0.1718, 0.8419, 0.6184], ["O", 0.9657, 0.7078, 0.6699], ["O", 0.2992, 0.9024, 0.912], ["La", 0.8053, 0.0865, 0.8816], ["O", 0.3802, 0.909, 0.6711], ["O", 0.3143, 0.4827, 0.8828], ["O", 0.9972, 0.9899, 0.6187], ["La", 0.7367, 0.382, 0.865], ["O", 0.3409, 0.6724, 0.6177], ["Mg", 0.9244, 0.826, 0.6993], ["La", 0.1247, 0.9945, 0.9305], ["La", 0.3128, 0.241, 0.8539], ["O", 0.9853, 0.0061, 0.9658], ["O", 0.0158, 0.4953, 0.9662], ["La", 0.798, 0.2548, 0.7955], ["O", 0.5616, 0.4061, 0.7415], ["O", 0.5223, 0.0053, 0.619], ["O", 0.4157, 0.3919, 0.803], ["O", 0.313, 0.174, 0.6178], ["O", 0.9941, 0.526, 0.8884], ["O", 0.8581, 0.1746, 0.6187], ["O", 0.4029, 0.0792, 0.7267], ["La", 0.1196, 0.782, 0.8766], ["La", 0.4418, 0.1263, 0.6467], ["O", 0.2516, 0.7093, 0.8469], ["La", 0.4039, 0.8609, 0.7504], ["La", 0.7053, 0.7029, 0.9352], ["O", 0.5284, 0.2457, 0.837]]}, "definitions": "The barrier for holes is the channel's valence edge less the insulator's, and that for electrons is the insulator's conduction edge less the channel's. By our own rule, the glass's valence edge passes over one filled level for every 20 anions, which in oxides usually puts it 0.2 to 0.7 eV under the highest, and with nitrogen can put it further. Its conduction edge passes over up to as many empty levels that are spread over fewer than ten atoms.", "run_times": ["r²SCAN and HSE06 on the channel's crystal (8 atoms): 8 s on 16 vCPUs (Intel Xeon).", "melt, quench and vibrations of the glass with PET-MAD, 6 runs (101 atoms): 1,826 to 1,907 s each on 4 vCPUs (AMD EPYC).", "r²SCAN relaxation of the glass in the DFT code, 6 runs (101 atoms): 114 to 884 s each on 16 vCPUs (AMD EPYC, Intel Xeon).", "levels of the glass in the DFT code, once with HSE06 and twice with dielectric-dependent PBE0, 6 runs (101 atoms): 288 to 979 s each on 16 vCPUs (AMD EPYC, Intel Xeon).", "melt and quench of the insulator on the channel with PET-MAD, 10 runs (274 atoms): 724 to 2,111 s each on 16 vCPUs (AMD EPYC, Intel Xeon).", "r²SCAN relaxation of the stack in the DFT code, 10 runs (370 atoms): 243 to 831 s each on 16 vCPUs (AMD EPYC, Intel Xeon)."]}